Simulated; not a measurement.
{"material": "amorphous SiO₂/largely crystalline HfO₂ with an oxide layer of 50% Ca and 50% Ta", "family": "dipole layers between amorphous silica and largely crystalline hafnia", "design": {"dopant": "Ta", "codopant": "Ca", "share": 50}, "added_cations_1e14_per_cm2": {"Ca": 3.63, "Ta": 3.63}, "method": "Learned potentials made this structure. NEP89 quenched the two films, and PET-MAD relaxed them, and then, with every mass set to 25 u, melted the middle of the stack at 5000 K, held it at 3200 K for 4.5 ps, cooled it to 1400 K in 9 ps and then to 100 K, and relaxed it. r²SCAN at 500 eV (PAW, Γ point, dipole correction) then relaxed it for up to 12 steps, towards 0.12 eV/Å. Atoms tagged 0 stayed where the potentials put them, and those tagged 2 moved as one body. The undoped stacks' and crystalline oxides' values were calculated beforehand in the DFT code, with the same PAW files. A threshold shift is the vacuum step of a blank, which is the same stack with a layer of HfO₂, less this stack's.", "check_against_measurements": "This method missed its check: for six elements, differences between mean shifts were 0.32 V off, where 0.25 was allowed and predicting no change gives 0.44. That supports a large change's direction, and not its size. The other quantities are unchecked. No measured shift was compared for Ca.", "limits": "There is no silicon channel, gate metal or fixed charge, and the layer was put at the interface by hand. The potentials have no explicit long-range electrostatics. PET-MAD's energies favour large dipoles more than r²SCAN's do, so it probably exaggerates differences between layers. The slab's free faces can set its gap. The melt's height is fixed by an assumed volume for each oxide, which the added thickness mostly repeats.", "note": "This is one small glass. Its step scatters from glass to glass by 0.6 to 1.2 V, depending on the layer, so only the mean of many is a prediction. A state's shares are as the DFT code divides it among the atoms, and another division would give other shares.", "zero_of_the_shifts": "The blank only adds HfO₂ to HfO₂, which should shift nothing, yet its vacuum step lies 0.26 ± 0.05 V from that of the stack with no layer, for an unknown cause. So the zero of these shifts is unsure by about that much, and those from the blank were mostly more negative than the measured ones.", "threshold_shift_of_all_cells_V": {"mean": -0.554, "standard_error": 0.076, "cells": 128, "mean_from_the_stack_with_no_layer": -0.289}, "r2SCAN": {"vacuum_step_hafnia_less_silica_eV": -1.573, "slab_gap_eV": 4.079, "highest_filled_state_shares": {"O": 0.95, "Si": 0.04, "Hf": 0.0, "Ca": 0.01, "Ta": 0.0}, "lowest_empty_state_shares": {"O": 0.39, "Si": 0.0, "Hf": 0.61, "Ca": 0.0, "Ta": 0.0}, "threshold_shift_V": 0.597, "largest_force_left_eV_per_angstrom": 0.09, "dopants": {"Ca": {"effective_coordination_number": 4.54, "oxygen_bond_angstrom": 2.283, "share_of_its_oxygens_on_Si": 0.71, "share_of_its_oxygens_on_Hf": 0.21}, "Ta": {"effective_coordination_number": 4.27, "oxygen_bond_angstrom": 1.903, "share_of_its_oxygens_on_Si": 0.32, "share_of_its_oxygens_on_Hf": 0.58}}, "Si_O_Si_bridges": 39, "oxygens_on_one_Si": 17, "O_O_bonds": 0}, "structure_from_the_learned_potentials": {"cell_angstrom": [10.5, 10.5, 29.0], "elements": "O O O O O O Si O Si Si Si O O O O O Si Si Si O O O O O O Si Si Si O O O Si O O O O Si O O O O Si O O O O Si Si O O Si Si O O Si O O O O O Si Si Si Si O O O Si O O O Si O O Hf O O Hf O Hf O O O Hf O Hf O O O O Hf O Hf Hf Hf Hf O O O O O O Hf O O O Hf O Hf O O O O Hf O O Hf Hf O O O Hf O O Hf O Hf O O O Hf Hf O O O Hf Hf O O O O Hf O O Ca O Ta O Ca O Ca Ca O Ta O Ta Ta O O O O O O O O O", "tags": "1011100110110100010100100110001000010111100100001000111100111110010101012111221222212211122121112112112221111211222212122112211221112212211122211111111111111111111111", "positions_angstrom": [[7.787, 2.479, 9.771], [5.072, 6.774, 6.322], [3.876, 7.356, 10.019], [7.578, 4.982, 11.034], [0.934, 8.331, 11.712], [7.881, 7.636, 5.985], [1.552, 8.604, 6.328], [6.41, 8.967, 10.896], [3.489, 5.921, 9.607], [4.148, 9.952, 6.16], [9.138, 1.254, 12.468], [1.392, 4.704, 15.253], [2.979, 3.093, 6.23], [3.54, 4.768, 10.726], [3.766, 5.393, 8.052], [9.77, 1.144, 8.417], [4.413, 2.364, 6.461], [6.574, 9.857, 12.319], [8.202, 1.289, 8.821], [1.943, 5.968, 12.366], [1.189, 4.68, 7.811], [5.832, 3.13, 6.153], [10.032, 0.37, 11.443], [2.469, 7.542, 7.192], [9.342, 5.638, 5.264], [0.885, 6.749, 11.451], [3.082, 4.77, 12.362], [9.357, 4.074, 5.711], [6.7, 7.83, 8.177], [0.802, 9.751, 7.191], [1.314, 6.333, 9.82], [0.252, 5.694, 8.672], [4.373, 0.968, 5.613], [9.897, 6.681, 7.672], [2.63, 5.498, 5.729], [8.332, 7.473, 10.074], [3.447, 0.871, 8.614], [6.003, 3.067, 11.67], [0.878, 9.773, 9.684], [9.518, 4.805, 16.291], [9.879, 6.239, 11.762], [7.42, 2.819, 6.433], [1.883, 1.278, 8.431], [2.524, 2.321, 15.778], [0.444, 3.66, 5.623], [4.423, 2.023, 8.049], [1.805, 4.212, 6.354], [0.62, 0.262, 8.43], [4.231, 5.237, 13.439], [3.784, 10.035, 7.753], [9.432, 7.019, 6.132], [6.34, 7.835, 6.599], [6.808, 8.838, 13.577], [9.584, 5.063, 9.549], [7.297, 8.649, 9.529], [8.68, 2.824, 12.098], [8.34, 2.939, 5.025], [7.462, 1.465, 7.366], [9.377, 7.165, 15.337], [3.833, 0.539, 10.106], [2.781, 8.712, 15.294], [8.742, 5.987, 10.606], [2.321, 3.854, 16.284], [3.541, 6.37, 6.777], [8.438, 3.956, 7.109], [7.835, 10.169, 9.185], [2.795, 9.296, 5.455], [7.425, 3.337, 11.133], [5.598, 9.187, 6.035], [5.16, 0.02, 12.58], [0.24, 7.899, 5.588], [0.847, 9.938, 11.292], [7.721, 3.034, 21.957], [3.398, 6.521, 18.349], [2.077, 6.599, 19.832], [8.882, 4.758, 20.274], [7.721, 10.035, 21.958], [3.883, 1.28, 22.454], [3.604, 1.291, 20.377], [1.217, 6.529, 23.549], [7.765, 1.282, 23.914], [10.249, 6.531, 22.156], [10.248, 3.031, 22.158], [7.615, 2.882, 19.856], [2.512, 4.78, 23.926], [1.218, 3.029, 23.55], [1.047, 4.812, 19.88], [4.051, 2.948, 18.476], [5.843, 6.883, 18.908], [7.764, 4.782, 23.913], [6.472, 3.029, 23.544], [7.928, 1.827, 15.565], [9.135, 4.78, 22.442], [2.437, 3.108, 19.758], [4.814, 4.966, 18.382], [7.71, 10.104, 19.822], [0.071, 1.28, 23.97], [1.385, 1.257, 19.147], [6.128, 5.006, 16.827], [5.325, 1.279, 23.975], [3.931, 8.331, 16.414], [5.882, 9.714, 18.934], [1.218, 10.029, 23.55], [0.071, 4.781, 23.972], [2.471, 6.533, 21.968], [8.525, 6.185, 18.156], [10.042, 4.743, 18.428], [6.371, 4.513, 19.657], [5.086, 1.141, 18.833], [10.247, 10.029, 22.159], [8.392, 10.23, 17.938], [5.597, 10.497, 15.973], [4.996, 10.03, 22.162], [6.472, 6.528, 23.543], [2.512, 1.283, 23.927], [5.324, 8.278, 23.975], [4.541, 8.316, 18.355], [9.135, 1.28, 22.442], [3.753, 4.621, 16.371], [2.47, 3.034, 21.967], [7.722, 6.533, 21.957], [7.526, 6.378, 19.86], [1.126, 8.369, 19.737], [2.512, 8.282, 23.924], [3.884, 8.279, 22.453], [8.39, 8.24, 20.261], [7.765, 6.198, 16.192], [5.325, 4.779, 23.975], [7.764, 8.281, 23.912], [10.426, 1.209, 16.691], [2.188, 10.029, 19.942], [1.773, 1.003, 17.085], [0.07, 8.278, 23.972], [4.996, 3.029, 22.162], [3.828, 8.742, 14.049], [6.472, 10.028, 23.544], [9.135, 8.279, 22.442], [0.736, 6.362, 17.695], [6.297, 1.312, 20.386], [3.64, 8.377, 20.238], [4.996, 6.529, 22.161], [3.883, 4.779, 22.454], [2.47, 10.036, 21.968], [3.603, 4.788, 20.273], [3.81, 9.146, 11.387], [5.344, 2.866, 14.634], [5.572, 9.0, 15.049], [1.546, 3.597, 17.732], [4.265, 1.896, 11.788], [2.054, 0.068, 12.116], [8.766, 3.468, 14.4], [1.674, 1.507, 13.776], [8.88, 1.221, 20.346], [8.574, 1.439, 17.169], [1.681, 7.547, 15.186], [5.296, 4.56, 14.929], [0.429, 6.295, 15.867], [7.757, 0.435, 12.367], [2.605, 3.284, 12.667], [6.791, 2.025, 18.107], [7.122, 5.152, 14.539], [9.084, 2.993, 18.333], [6.5, 7.757, 16.141], [3.328, 10.256, 18.231], [2.055, 10.119, 15.634], [9.988, 1.561, 13.772]]}, "structure_after_r2SCAN": {"cell_angstrom": [10.5, 10.5, 29.0], "elements": "O O O O O O Si O Si Si Si O O O O O Si Si Si O O O O O O Si Si Si O O O Si O O O O Si O O O O Si O O O O Si Si O O Si Si O O Si O O O O O Si Si Si Si O O O Si O O O Si O O Hf O O Hf O Hf O O O Hf O Hf O O O O Hf O Hf Hf Hf Hf O O O O O O Hf O O O Hf O Hf O O O O Hf O O Hf Hf O O O Hf O O Hf O Hf O O O Hf Hf O O O Hf Hf O O O O Hf O O Ca O Ta O Ca O Ca Ca O Ta O Ta Ta O O O O O O O O O", "tags": "1011100110110100010100100110001000010111100100001000111100111110010101012111221222212211122121112112112221111211222212122112211221112212211122211111111111111111111111", "positions_angstrom": [[7.77, 2.47, 9.763], [5.072, 6.774, 6.322], [3.901, 7.321, 9.984], [7.525, 4.872, 11.032], [0.782, 8.294, 11.719], [7.881, 7.636, 5.985], [1.552, 8.604, 6.328], [6.3, 8.907, 10.827], [3.528, 5.886, 9.596], [4.148, 9.952, 6.16], [8.871, 1.043, 12.542], [0.635, 4.423, 15.191], [2.979, 3.093, 6.23], [3.44, 4.745, 10.699], [3.766, 5.393, 8.052], [9.77, 1.144, 8.417], [4.413, 2.364, 6.461], [6.425, 9.516, 12.363], [8.202, 1.289, 8.821], [1.783, 5.902, 12.333], [1.189, 4.68, 7.811], [5.832, 3.13, 6.153], [9.803, 0.225, 11.489], [2.469, 7.542, 7.192], [9.342, 5.638, 5.264], [0.742, 6.715, 11.44], [2.856, 4.668, 12.272], [9.357, 4.074, 5.711], [6.7, 7.83, 8.177], [0.802, 9.751, 7.191], [1.218, 6.39, 9.827], [0.252, 5.694, 8.672], [4.373, 0.968, 5.613], [9.897, 6.681, 7.672], [2.63, 5.498, 5.729], [8.255, 7.412, 10.082], [3.447, 0.871, 8.614], [5.823, 2.955, 11.558], [0.798, 9.774, 9.696], [8.853, 4.539, 16.302], [9.754, 6.178, 11.764], [7.42, 2.819, 6.433], [1.883, 1.278, 8.431], [1.706, 2.034, 15.813], [0.444, 3.66, 5.623], [4.423, 2.023, 8.049], [1.805, 4.212, 6.354], [0.62, 0.262, 8.43], [3.921, 5.083, 13.448], [3.784, 10.035, 7.753], [9.432, 7.019, 6.132], [6.34, 7.835, 6.599], [6.582, 8.385, 13.502], [9.554, 5.039, 9.515], [7.272, 8.63, 9.522], [8.422, 2.61, 12.167], [8.34, 2.939, 5.025], [7.462, 1.465, 7.366], [8.692, 6.874, 15.348], [3.813, 0.552, 10.128], [2.156, 8.438, 15.174], [8.661, 5.907, 10.576], [1.54, 3.585, 16.262], [3.541, 6.37, 6.777], [8.438, 3.956, 7.109], [7.825, 10.155, 9.202], [2.795, 9.296, 5.455], [7.283, 3.241, 11.13], [5.598, 9.187, 6.035], [4.951, -0.439, 12.775], [0.24, 7.899, 5.588], [0.675, 9.89, 11.3], [6.744, 2.73, 21.869], [2.527, 6.24, 18.231], [1.165, 6.301, 19.71], [7.959, 4.437, 20.194], [6.744, 9.732, 21.87], [2.906, 0.977, 22.366], [2.668, 0.976, 20.299], [0.24, 6.226, 23.461], [6.788, 0.979, 23.826], [9.272, 6.228, 22.067], [9.271, 2.728, 22.069], [6.71, 2.591, 19.761], [1.535, 4.476, 23.837], [0.241, 2.726, 23.462], [0.132, 4.5, 19.867], [3.185, 2.671, 18.435], [4.988, 6.614, 18.762], [6.788, 4.478, 23.824], [5.495, 2.725, 23.456], [7.222, 1.665, 15.42], [8.158, 4.477, 22.354], [1.53, 2.82, 19.668], [3.953, 4.691, 18.298], [6.802, 9.793, 19.712], [-0.906, 0.976, 23.882], [0.514, 0.972, 19.012], [5.381, 4.658, 16.804], [4.348, 0.975, 23.887], [3.301, 8.134, 16.299], [4.964, 9.434, 18.863], [0.241, 9.725, 23.462], [-0.906, 4.478, 23.883], [1.494, 6.23, 21.88], [7.679, 5.883, 18.093], [9.181, 4.44, 18.386], [5.468, 4.235, 19.594], [4.163, 0.858, 18.803], [9.27, 9.726, 22.071], [7.488, 9.915, 17.85], [5.2, 10.094, 15.738], [4.019, 9.726, 22.074], [5.494, 6.225, 23.455], [1.535, 0.98, 23.838], [4.347, 7.975, 23.887], [3.636, 8.034, 18.271], [8.158, 0.977, 22.354], [3.014, 4.282, 16.283], [1.493, 2.731, 21.879], [6.745, 6.23, 21.869], [6.626, 6.075, 19.761], [0.195, 8.081, 19.67], [1.536, 7.979, 23.836], [2.907, 7.976, 22.364], [7.471, 7.94, 20.184], [7.035, 5.854, 16.103], [4.348, 4.476, 23.887], [6.787, 7.978, 23.824], [9.528, 0.85, 16.671], [1.252, 9.726, 19.854], [0.891, 0.613, 16.948], [-0.907, 7.975, 23.884], [4.019, 2.726, 22.074], [3.16, 8.482, 13.892], [5.495, 9.725, 23.456], [8.158, 7.976, 22.354], [-0.084, 6.126, 17.749], [5.372, 1.05, 20.315], [2.694, 8.072, 20.153], [4.019, 6.225, 22.072], [2.906, 4.476, 22.366], [1.493, 9.732, 21.88], [2.682, 4.524, 20.17], [3.568, 9.105, 11.239], [4.42, 2.466, 14.442], [5.015, 8.709, 14.695], [0.734, 3.435, 17.693], [4.201, 1.697, 12.054], [1.892, 0.058, 12.067], [8.469, 3.2, 14.479], [1.402, 1.509, 13.64], [7.946, 0.928, 20.252], [7.659, 1.136, 17.064], [1.048, 7.253, 15.198], [4.684, 4.13, 14.928], [-0.258, 6.059, 15.892], [7.512, 0.189, 12.499], [2.345, 3.184, 12.475], [5.885, 1.701, 18.004], [6.542, 4.571, 14.577], [8.183, 2.694, 18.219], [5.74, 7.267, 15.732], [2.415, 9.926, 18.139], [1.37, 9.827, 15.479], [9.714, 1.348, 13.851]]}, "run_times": ["melt and quench of 2 cells with the learned potential PET-MAD, 64 runs (166 atoms): 2,098 to 5,606 s each on 4 vCPUs (AMD EPYC, Intel Xeon).", "r²SCAN relaxation, 128 runs (166 atoms): 123 to 838 s each on 16 vCPUs (AMD EPYC, Intel Xeon).", "HSE06 single point, 4 runs (166 atoms): 647 to 908 s each on 16 vCPUs (AMD EPYC, Intel Xeon)."]}